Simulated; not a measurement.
{"formula": "HfNi11P", "space_group": "C2/m", "property": "magnetic ground state among collinear orders", "method": {"name": "r²SCAN", "program": "dft", "known_error": "On metals of V to Ni other than oxides and halides in our tests, it told rightly whether a magnet has a net moment or is an antiferromagnet in 82 of 96, made strong magnets' net moments 14% too large on average, and gave moments to 13 of 22 that have no magnetic order. Its competing phases and elements may have used any of our builds. Put on one zero, their energies agreed within 0.13 meV per atom in nine of ten, but about one magnetic run in fifty ended in another state."}, "notes": ["The moments are spins alone, and a site's is that within a sphere whose radius is about 0.4 of its atom's shortest bond.", "A label such as Ni1 counts that element's sites, in the structure's order.", "The values with spin–orbit coupling rest on a further run, with no atom moved and the spins started along c. All the others leave it out.", "Moments that are too large can reverse the polarisation's sign, as they do in iron.", "In our tests r²SCAN made most magnetic metals' net moments too large, a few by over half. A weak moment can be several times too large, and even a large one may not be real."], "caution": "Some of these results are doubtful; see the notes after them.", "values": {"magnetic_order": "ferromagnetic", "kind_of_order_is_decided_in_this_method": true, "net_moment_μB_per_formula_unit": 3.61, "magnetisation_T": 0.29, "site_moments_μB": {"Hf": -0.08, "Ni1": 0.3, "Ni2": 0.54, "Ni3": 0.21, "Ni4": 0.49}, "spin_polarisation_at_fermi_level_percent": -55, "with_spin_orbit": {"sizes_of_spin_moments_μB": {"Ni": {"from": 0.2, "to": 0.53}}, "net_spin_moment_μB_per_formula_unit": 3.51}, "without_it_on_the_same_k_points": {"sizes_of_spin_moments_μB": {"Ni": {"from": 0.2, "to": 0.54}}, "net_spin_moment_μB_per_formula_unit": 3.57}, "list_of_orders": [{"order": "parallel spins", "energy_meV_per_magnetic_atom": 0}, {"order": "spins opposed in all of the Ni4–Ni4 pairs at 2.39 Å (0.2 μB on only 5/11 of the Ni)", "energy_meV_per_magnetic_atom": 13.4}, {"order": "no moments", "energy_meV_per_magnetic_atom": 14.9}]}, "structure": {"cell": {"a": 4.565, "b": 11.379, "c": 5.971, "beta": 109.1}, "sites": [["Hf", "2a", 0, 0, 0], ["Ni", "2c", 0, 0, 0.5], ["Ni", "4e", 0.25, 0.25, 0], ["Ni", "8j", 0.0899, 0.3929, 0.2216], ["Ni", "8j", 0.1528, 0.1773, 0.3495], ["P", "2d", 0, 0.5, 0.5]], "relaxed_in": "r²SCAN", "starting_structure": "a calculated one from the Alexandria database"}, "ground_state": {"method": "r²SCAN", "program": "dft", "energy_above_hull_meV_per_atom": 67}, "notes_on_the_results": {"notes": ["By their coarse meshes of k-points, the list's energies can be several meV off.", "The polarisation is averaged over about 0.1 eV, and is negative since it favours the minority spin.", "This is the lowest state found from 20 collinear starts. The list's distances and energies, per magnetic atom, are from rougher runs with fewer k-points, on the structure relaxed from parallel spins. With the two compared states relaxed and with the full k-points, the best other state lies 12.9 meV per magnetic atom higher. The atoms that count as magnetic here are 7/11 of the Ni."]}}